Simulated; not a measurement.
{"formula": "DyPtSb", "space_group": "F-43m", "property": "band gap", "method": {"name": "HSE06, without phonons or spin–orbit coupling", "program": "our DFT code", "known_error": "We have no test on a narrow gap among heavy atoms with 4f electrons in the core, and in our tests on 56 compounds of Tl, Pb or Bi, HSE06 without spin–orbit coupling missed the measured gap by 0.5 eV on average, and was usually too wide."}, "notes": ["Real 4f levels can lie within the gap, and absorb light below it.", "The remaining notes are on the crystal's structure and ground state.", "Dy is calculated as trivalent, with its 4f electrons held in the core, so their moment and levels are left out. Its PAW file is pslibrary's, regenerated with an added f projector that was set by agreement with VASP.", "The ground state's band edges weren't searched for again with spin–orbit coupling, so its gap with that may be too wide. The ground state's two gaps alone don't show whether spin–orbit coupling has inverted the bands.", "The ground state's values with spin–orbit coupling are our DFT code's without it, plus the changes that VASP finds in r²SCAN, since our DFT code can't add it with our PAW files that hold 4f electrons in the core."], "caution": "Some of these results are doubtful; see the notes after them.", "structure": {"cell": {"a": 6.568}, "sites": [["Dy", "4a", 0, 0, 0], ["Pt", "4c", 0.25, 0.25, 0.25], ["Sb", "4b", 0.5, 0.5, 0.5]], "relaxed_in": "r²SCAN", "starting_structure": "a calculated one from the Materials Project"}, "values": {"band_gap_eV": 0.77, "gap_type": "direct", "valence_top_at": "Γ", "conduction_bottom_at": "Γ", "least_direct_gap_eV": 0.77, "band_gap_with_spin_orbit_eV": null}, "ground_state": {"method": "r²SCAN", "program": "our DFT code", "energy_above_hull_meV_per_atom": 0, "band_gap_eV": 0.44, "band_gap_with_spin_orbit_eV": 0.2, "magnetic_order_without_4f_moments": "none"}, "notes_on_the_results": {"notes": ["The gap with spin–orbit coupling isn't calculated, since our PAW files with 4f electrons in the core are only scalar-relativistic. The change that VASP finds in the ground state's gap can't stand in for it, since that gap is closed or may be inverted.", "Spin–orbit coupling, which is left out, may narrow this gap, or close or invert one so narrow."]}, "run_times": {"this_property": ["Our DFT code, HSE06 single point (3 atoms, 6×6×6 k-mesh): 10 s on 16 vCPUs (AMD EPYC)."]}}